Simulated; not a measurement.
{"formula": "IrCu2Zn6", "space_group": "P-3m1", "property": "plasma frequency and Fermi velocity", "method": {"name": "r²SCAN", "program": "The DFT code and BoltzTraP2 26.3.1", "known_error": "In our tests on 28 metals, its plasma frequencies missed the measured ones by 13% in the median and were mostly too high, most of all in the magnets Fe and FeSn, at 1.7 and 2.6 times the measured."}, "notes": ["BoltzTraP2 interpolated the bands from 202 irreducible k-points. The sums over the Fermi surface are at 300 K, without spin–orbit coupling. The plasma frequency is Drude's, unscreened. All electrons are taken to have one mean free path λ, which isn't calculated. Correlations that make electrons heavier are left out."], "values": {"plasma_frequency_eV": 6.63, "rms_fermi_velocity_1e5_m_per_s": 8.64, "resistivity_times_mean_free_path_1e-16_ohm_m2": 10.4, "lowest_plasma_frequency_eV": 5.97, "highest_plasma_frequency_eV": 6.93, "resistivity_times_mean_free_path_along_best_axis_1e-16_ohm_m2": 9.7, "resistivity_times_mean_free_path_along_worst_axis_1e-16_ohm_m2": 12.0}, "structure": {"cell": {"a": 4.184, "c": 7.889}, "sites": [["Ir", "1a", 0, 0, 0], ["Cu", "2d", "1/3", "2/3", 0.2051], ["Zn", "2c", 0, 0, 0.3271], ["Zn", "2d", "1/3", "2/3", 0.5351], ["Zn", "2d", "1/3", "2/3", 0.8807]], "relaxed_in": "r²SCAN", "starting_structure": "a calculated one from the Alexandria database"}, "ground_state": {"method": "r²SCAN", "program": "dft", "energy_above_hull_meV_per_atom": 89, "magnetic_order": "none"}, "notes_on_the_results": {"notes": ["The plasma frequency is 6.93 eV in the ab plane and 5.97 along c, with a root mean square of 6.63. On their own k-mesh, these sums have 0.30 states per eV and atom at the Fermi level.", "The resistivity times λ is 9.70 × 10⁻¹⁶ Ω m² in the ab plane and 12.0 along c, with a harmonic mean of 10.4."]}, "run_times": {"this_property": ["r²SCAN single point with band energies (9 atoms, 450 k-points, bands at 84 k-points): 15 s on 4 vCPUs (AMD EPYC).", "r²SCAN single point with band energies, 2 runs (9 atoms, 450 k-points): 10 s (bands at 202 k-points) and 37 s (bands at 320 k-points) on 16 vCPUs.", "BoltzTraP2, band interpolation and Boltzmann transport, 2 runs (9 atoms, 6 bands): 12 s (84 irreducible k-points) and 12 s (202 irreducible k-points) on 4 vCPUs (AMD EPYC).", "Together these used 15 vCPU-minutes."]}}